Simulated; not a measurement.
{"formula": "AlTaO4", "space_group": "Pbcn", "property": "point defect", "of": {"defect": "Ti on Ta's site"}, "method": {"name": "HSE06 supercell at one k-point, with the atoms held where r²SCAN left them after a search in PBEsol, and corrected for its size", "program": "VASP 6.6.1, with our DFT code for the band gap and the permittivities, and pydefect 0.10.1 for the correction", "known_error": "Only two deep acceptors' levels were checked, which were 0.06 and 0.13 eV deeper than measured; it binds localised holes less deeply than our study in r²SCAN, by up to 2 eV in the widest gaps."}, "notes": ["Charges from +1 to −2 were calculated, in a supercell of 96 atoms whose images lie 9.5 Å apart. There, at one mean-value k-point, away from Γ, VASP relaxed ten defect structures with PBEsol, and then, with r²SCAN, the best at each charge that the defect held. A relaxation stops, often at its first step in the second functional, once it is predicted to gain under 4 meV more in the first or 8 meV in the second, and that gain is counted. One that runs out of steps may have up to 50 meV left. The size correction (after Kumagai and Oba) uses a static permittivity of 17 to 46 by axis.", "Where Ti has a partly filled d or f shell, its levels are less sure, since its structures and spins are r²SCAN's, and a hybrid too can misplace such a shell.", "This Ti has no valence electron left to give once the defect's charge is −1, so at +1 the further holes are on the host's atoms, some of which may have formed a new bond. Only the nearest neighbours are listed, so longer bonds may be left out.", "The remaining notes are on the crystal's structure and ground state.", "In a wide-gap oxide of Ti, V, Nb, Ta, Mo or W, the gap in r²SCAN is typically 0 to 15% below the measured edge of absorption, by our tests."], "caution": "Some of these results are doubtful; see the notes after them.", "values": {"host_band_gap_eV": 4.96, "stable_charges": [1, 0, -1, -2], "further_charges_may_be_stable": true, "transition_levels": [{"charges": "+1/0", "above_valence_band_eV": 0.04, "below_conduction_band_eV": 4.92}, {"charges": "0/-1", "above_valence_band_eV": 0.87, "below_conduction_band_eV": 4.09}, {"charges": "-1/-2", "above_valence_band_eV": 4.29, "below_conduction_band_eV": 0.67}]}, "structure": {"cell": {"a": 4.473, "b": 11.286, "c": 4.759}, "sites": [["Al", "4c", 0, 0.0651, 0.25], ["Ta", "4c", 0, 0.3319, 0.25], ["O", "8d", 0.2261, 0.1873, 0.081], ["O", "8d", 0.2329, 0.0573, 0.5771]], "relaxed_in": "r²SCAN", "starting_structure": "a measured one from the Crystallography Open Database"}, "ground_state": {"method": "r²SCAN", "program": "our DFT code", "energy_above_hull_meV_per_atom": 0, "magnetic_order": "none"}, "notes_on_the_results": {"notes": ["VASP then ran HSE06 on four of the defect's structures and on the perfect cell, with the atoms held. Those are the states that were stable in r²SCAN or might become so, and the hybrid hasn't tested any other charge. The valence-band top is the perfect cell's highest level, moved by r²SCAN's step from its k-point to the true top, and the gap of 5.0 eV is HSE06's by our DFT code. These values leave out spin–orbit coupling, which narrows the ground state's gap by 0.02 eV.", "As the Fermi level rises through the gap, the defect's charge goes from +1 to 0, then −1, then −2. (+1/0) lies 0.04 eV above the valence-band top and 4.92 eV below the conduction-band bottom. (0/−1) lies 0.87 eV above the valence-band top and 4.09 eV below the conduction-band bottom. (−1/−2) lies 4.29 eV above the valence-band top and 0.67 eV below the conduction-band bottom.", "Counting from the valence-band top, the study from r²SCAN's energies, in the same gap, has (0/−1) at 1.08 eV; (−1/−2) at 4.58 eV. That study's energy at a charge of 0 isn't plain r²SCAN's, whose self-interaction tends to spread a carrier. The trapped hole's energy is taken from its orbital, as calculated in the same structure without that carrier.", "At a charge of −1, it has 6 O at 1.87 to 2.12 Å, where Ta had 6 O at 1.91 to 2.08 Å. At a charge of −2, with one unpaired electron and 92% of the atoms' spin on one Ti, it has 6 O at 1.91 to 2.16 Å, where Ta had 6 O at 1.91 to 2.08 Å. At a charge of 0, with one unpaired electron and 73% of the atoms' spin on one O, it has 6 O at 1.86 to 2.20 Å, where Ta had 6 O at 1.91 to 2.08 Å. At a charge of +1, it has 6 O at 1.83 to 2.21 Å, where Ta had 6 O at 1.91 to 2.08 Å, and lies 0.4 Å off the site.", "At a charge of +1, HSE06 leaves a force of 0.8 eV/Å, net of any in the perfect cell, on an atom, so that state might gain up to some tenths of an eV by relaxing. With self-interaction taken out, the study in r²SCAN traps a hole 1.08 eV from the valence-band top, at a charge of 0. Methods can differ by half an eV or more on such a carrier, even on one structure.", "No starting structure put a second hole into the first one's distortion, so a state with two may lie lower than any here, which would deepen its level or add one.", "The level (+1/0) lies so near the valence-band top that the charge +1 may not be stable. In the study in r²SCAN, the last hole at a charge of +1 is bound hardly more deeply, if at all, than one that traps itself in the perfect crystal, which gains 0.70 eV with its self-interaction avoided. So it may belong or pass to the host, and that charge may not be stable. In the study in r²SCAN, the last electron at a charge of −2 is bound hardly more deeply, if at all, than one that traps itself in the perfect crystal, which gains 0.25 eV with its self-interaction avoided. So it may belong or pass to the host, and that charge may not be stable. In such a compound of Ta, HSE06's gap may be too wide as well as too narrow, and the levels' depths err with it."]}, "run_times": {"this_property": ["Our DFT code, r²SCAN single point (24 atoms, 40 k-points): 12 s on 4 vCPUs (Intel Xeon Platinum 8259CL).", "Our DFT code, HSE06 single point with band energies (24 atoms, 30 k-points, bands at 3 k-points): 61 s on 16 vCPUs (AMD EPYC).", "Our DFT code, r²SCAN single point with band energies (24 atoms, 108 k-points, bands at 4 k-points): 14 s on 4 vCPUs (AMD EPYC).", "Our DFT code, r²SCAN DFPT Γ-point phonons, permittivity and Born charges with their ground state (24 atoms, 40 k-points, further k-points of its own for the field's response): 39 s on 16 vCPUs (AMD EPYC).", "pydefect, finite-size charge corrections, 21 runs: 2 to 6 s each on 4 vCPUs, summing to 64 s.", "Its runs, timed or not, include those on the perfect crystal, and the semilocal search for the defect's structures."]}}